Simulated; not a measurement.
{"formula": "Pu2ZnSi3", "space_group": "Fmmm", "property": "relaxed structure and formation energy", "method": {"name": "r²SCAN", "program": "dft", "known_error": "On compounds of Pa to Cm in our tests, with or without rVV10, it missed over 50 measured formation enthalpies by 0.07 to 0.08 eV per atom and 147 volumes by 2.2% on average."}, "notes": ["A learned potential took the relaxation's first steps, and DFT finished it. No distortion of lower symmetry was looked for, except any that an order of spins or orbitals brings, so the crystal may be unstable against one.", "The values with spin–orbit coupling rest on a further run, with no atom moved and the spins started along c. All the others leave it out. With Pa to Cm we haven't tested the coupling's effect on the formation energy against measurement, and it can differ much between functionals and between programs.", "The hull is built from a list of measured and predicted phases of these elements, in the same method. Most of those were relaxed by a learned potential and then loosely by DFT, which in a few left the potential's cell as it was.", "In our tests the cohesive energies of Th to Cm missed by up to 1 eV per atom.", "The density takes Pu's mass number as 244.", "The states at the Fermi level are averaged over about 0.1 eV.", "A label such as Pu1 counts that element's sites, in the structure's order.", "Our list of phases has no other structure of this formula, so none was compared.", "A partly filled 5f shell has several states in r²SCAN, and a calculation can end in one that is up to 0.1 eV per atom above the lowest, with another gap and another ranking of the magnetic orders. In our tests, r²SCAN's volumes for metals with moments on plutonium ran from 6% too small to 10% too large.", "The moments on plutonium are the spins alone, without the orbital moment, which opposes the spin and is usually as large or larger. The real moments on plutonium, and their order, may be quite different, and in many such metals they vanish. With five 5f electrons plutonium's real moment is about 1 μB at most, and with six it is zero, so a larger spin here doesn't mean a larger real moment.", "Plutonium has no stable isotope, so this crystal is radioactive.", "DFT can miss strong correlation in the 5f bands of plutonium, so the real states at the Fermi level may be quite different.", "r²SCAN can give a metal moments that are too large, or that the real one lacks, and can choose the wrong order."], "structure": {"cell": {"a": 8.244, "b": 8.117, "c": 14.048}, "sites": [["Pu", "8f", 0.25, 0.25, 0.25], ["Pu", "8g", 0.2439, 0, 0], ["Zn", "8i", 0, 0, 0.3339], ["Si", "8i", 0, 0, 0.1663], ["Si", "16m", 0, 0.2506, 0.0831]], "relaxed_in": "r²SCAN", "before_relaxation": {"source": "a calculated one from the Alexandria database", "space_group": "Fmmm", "cell": {"a": 8.034, "b": 8.135, "c": 14.156}, "sites": [["Pu", "8f", 0.25, 0.25, 0.25], ["Pu", "8g", 0.2442, 0, 0], ["Zn", "8i", 0, 0, 0.3341], ["Si", "8i", 0, 0, 0.1664], ["Si", "16m", 0, 0.2487, 0.0829]]}}, "values": {"formation_energy_eV_per_atom": -0.579, "energy_above_hull_meV_per_atom": 0, "cohesive_energy_eV_per_atom": 4.24, "band_gap_eV": 0.0, "states_at_fermi_level_per_eV_per_atom": 0.76, "unenhanced_sommerfeld_coefficient_mJ_per_K2_per_mol_of_atoms": 1.79, "density_g_per_cm3": 9.01, "volume_Å3_per_atom": 19.59, "magnetic_order": "antiferromagnetic", "kind_of_order_is_decided_in_this_method": true, "net_moment_μB_per_formula_unit": 0.0, "formation_energy_with_spin_orbit_eV_per_atom": -0.574, "band_gap_with_spin_orbit_eV": 0.0, "states_at_fermi_level_with_spin_orbit_per_eV_per_atom": 0.69, "dimensions_of_bonding": 3, "is_polar": false, "nearest_neighbours_Å": {"Si–Si": 2.33, "Zn–Si": 2.34, "Pu–Si": 3.08}, "neighbours": {"Pu1": "8 Si at 3.12 Å and 4 Zn at 3.12 Å", "Pu2": "10 Si (2 at 3.08, 4 at 3.09 and 4 at 3.15 Å) and 2 Zn at 3.15 Å", "Zn": "3 Si (2 at 2.34 and 1 at 2.35 Å) and 6 Pu (4 at 3.12 and 2 at 3.15 Å)", "Si1": "2 Si at 2.35 Å, 1 Zn at 2.35 Å and 6 Pu (2 at 3.08 and 4 at 3.12 Å)", "Si2": "2 Si at 2.33 and 2.35 Å, 1 Zn at 2.34 Å and 6 Pu (2 at 3.09, 2 at 3.12 and 2 at 3.15 Å)"}, "lowest_mixture_of_other_formulas": [{"formula": "Pu2Si3", "space_group": "Cmcm", "share_of_atoms": 0.637, "formation_energy_eV_per_atom": -0.639, "structure_is_from": "Alexandria"}, {"formula": "Pu2Zn17", "space_group": "R-3m", "share_of_atoms": 0.186, "formation_energy_eV_per_atom": -0.224, "structure_is_from": "the Materials Project"}, {"formula": "PuSi2", "space_group": "P6/mmm", "share_of_atoms": 0.176, "formation_energy_eV_per_atom": -0.61, "structure_is_from": "the Materials Project"}], "energy_above_that_mixture_meV_per_atom": -22}, "notes_on_the_results": {"notes": ["The formation energy is relative to distorted δ-Pu (not its usual form, antiferromagnetic in r²SCAN, unlike the real metal), hcp Zn and diamond Si."]}, "run_times": {"relaxation_and_ground_state": ["The learned potential PET-OMat, first guess at the structure, which DFT may not use (12 atoms): 13 s on 4 vCPUs (AMD EPYC).", "r²SCAN single point, 5 runs (12 atoms, spin-polarised): from 31 s (36 k-points) to 69 s (144 k-points, light settings) on 4 vCPUs (AMD EPYC), summing to 4.1 min.", "r²SCAN single point, 24 runs (spin-polarised): from 31 s (24 atoms, 72 k-points, light settings) to 13 min (24 atoms, 108 k-points, light settings) on 16 vCPUs, summing to 63 min.", "r²SCAN single point, 3 runs (24 atoms, spin-polarised): from 4.0 min (108 k-points, light settings) to 43 min (216 k-points) on 32 vCPUs, summing to 53 min.", "r²SCAN relaxation, 4 runs (spin-polarised): from 98 s (12 atoms, 432 k-points, 4 steps) to 6.6 min (24 atoms, 96 k-points, 5 steps) on 16 vCPUs, summing to 13 min.", "r²SCAN relaxation, 4 runs (24 atoms, spin-polarised): from 23 min (100 k-points, 5 steps) to 73 min (216 k-points, 4 steps) on 32 vCPUs, summing to 2.4 h.", "r²SCAN relaxation, with its SCF unconverged, 4 runs (24 atoms, spin-polarised): from 3.3 min (100 k-points) to 18 min (216 k-points) on 16 vCPUs, summing to 30 min.", "r²SCAN single point, with its SCF unconverged (24 atoms, 216 k-points, spin-polarised): 10 min on 16 vCPUs (AMD EPYC).", "r²SCAN single point with band energies, with its SCF unconverged (24 atoms, 216 k-points, bands at 274 k-points, spin-polarised): 5.7 min on 16 vCPUs (AMD EPYC).", "r²SCAN single point with band energies (24 atoms, 216 k-points, bands at 274 k-points, spin-polarised): 12 min on 16 vCPUs (AMD EPYC).", "r²SCAN single point with density of states (24 atoms, 48 k-points, 384-point k-mesh for the density of states, spin-polarised): 5.5 min on 16 vCPUs (AMD EPYC).", "r²SCAN+SOC single point with density of states (24 atoms, 48 k-points, 384-point k-mesh for the density of states): 39 min on 16 vCPUs (AMD EPYC).", "Together these used 155 vCPU-hours."]}}